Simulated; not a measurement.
{"formula": "Li2SrGeS4", "space_group": "I-42m", "property": "core-level binding energy in X-ray photoemission", "of": {"line": "S 2p3/2"}, "method": {"name": "HSE06 without the valence electrons' spin–orbit coupling, with a core electron taken out of one atom in a supercell of 32 atoms, and the valence electrons relaxed (ΔSCF)", "program": "dft", "known_error": "In our tests without moments, this calculation in HSE06 missed 25 measured lines of B to Ti by 0.45 eV on average, mostly on the low side."}, "notes": ["The hole leaves the supercell charged. The DFT code adds 0.52 eV for its periodic images, with the electrons' permittivity of 4.5 to 4.6 that it gives in r²SCAN.", "Counted from the valence band's top, an energy tells as much of that top as of the atom's charge, and a spectrum that is counted from the Fermi level would lie higher.", "The energies are the calculation's own, with no measured line to set their scale. In the supercell, the DFT code's search for a lower state of the electrons was off. Satellites, vibrations and surfaces are left out.", "The remaining notes are on the crystal's structure and ground state.", "The gap in r²SCAN is typically 20 to 30% too narrow, by our tests."], "values": {"binding_energy_from_the_valence_band_top_eV": 160.01, "counted_from": "the valence band's top"}, "structure": {"cell": {"a": 6.56, "c": 7.822}, "sites": [["Li", "4d", 0, 0.5, 0.25], ["Sr", "2a", 0, 0, 0], ["Ge", "2b", 0, 0, 0.5], ["S", "8i", 0.1959, 0.1959, 0.3379]], "relaxed_in": "r²SCAN", "starting_structure": "a measured one from the Crystallography Open Database"}, "ground_state": {"method": "r²SCAN", "program": "dft", "energy_above_hull_meV_per_atom": 0, "magnetic_order": "none"}, "notes_on_the_results": {"notes": ["The same calculation in plain r²SCAN gives 162.48 eV. Part of that difference is the core's own, and alike in all of the element's crystals."]}, "run_times": {"this_property": ["HSE06 single point (8 atoms, 32 k-points): 10 s on 16 vCPUs (AMD EPYC).", "r²SCAN DFPT permittivity and Born charges with their ground state (8 atoms, 5×5×5 k-mesh, 5×5×5 k-mesh for the density and further k-points of its own for the field's response): 7 s on 16 vCPUs (AMD EPYC).", "pydefect, image-charge correction: 1 s on 4 vCPUs (AMD EPYC).", "HSE06 ΔSCF core-level binding energy from a ground state and a spin-polarised core-hole run (32 atoms, 2×2×2 k-mesh): 7.7 min on 16 vCPUs (AMD EPYC).", "r²SCAN single point (8 atoms, 32 k-points): 6 s on 4 vCPUs (AMD EPYC).", "r²SCAN ΔSCF core-level binding energy from a ground state and a spin-polarised core-hole run (32 atoms, 2×2×2 k-mesh): 21 s on 16 vCPUs (AMD EPYC).", "Together these used 2.2 vCPU-hours."]}}